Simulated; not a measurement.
{"material": "amorphous Ta₇₀Y₁₇Ti₈Si₅ oxide", "family": "amorphous high-κ oxides", "design": {"base": "Ta", "second": "Y", "second_percent": 17, "third": "Si", "third_percent": 5, "fourth": "Ti", "fourth_percent": 8, "nitrogen": 0}, "nominal_atomic_percent": {"O": 69.37, "Si": 1.53, "Ta": 21.44, "Ti": 2.45, "Y": 5.21}, "method": "One cell of this glass, which learned potentials quenched from the melt and DFT then relaxed. One cell's values scatter about the glass's. Springs kept the hot anions from pairing. So fast a quench leaves more disorder than a real glass has, and the composition may really crystallise or unmix. VASP then calculated the cells in r²SCAN+rVV10 at one k-point, without spin. A cell counts as relaxed if no force is over 0.15 eV/Å. A learned potential proposes how the ions follow a strain or a field, and directions in which it slides are pinned. That can leave one cell's modulus a fifth too high. The moduli are Voigt's averages, an upper bound. Neighbours are counted within 1.32 times the cation's usual distance to its three nearest anions, and their means are over the cations. The mean bond length averages each kind of bond's median. The formation energy is from the elements' crystals and molecules, whose runs had their own cutoff and k-meshes, with no correction. The electrons' responses are plain r²SCAN's. The spectrum is of independent electrons on a finer mesh, with the empty bands raised by HSE06's shift. Tauc's line is fitted where α is 30,000 to 200,000 per cm, and no gap is given where it ends well below the cells' lowest transitions. The index is at 633 nm, from ε∞ in a finite field, with that spectrum's dispersion.", "check_against_measurements": {"summary": "Against measurements on dense films and bulk glasses of oxides and oxynitrides, this method's mean error, and its root-mean-square error in a change, were: density 1% low and 5% (45 cases); Young's modulus 18% low and 21% (29 cases); index 1% high and 3% (34 cases); dielectric constant κ 3% low and 37% (76 cases); Tauc gap 13% low and 23% (31 cases, and 1 with no value). Over amorphous materials of all sorts, they were 1% high and 2% for 50 bond lengths, and 1% high and 13% for 53 coordination numbers. No formation energy or thermal conductivity was compared.", "properties": {"density": {"bar": "met", "least_change_taken_as_resolved": "12%"}, "Young's modulus": {"bar": "missed, with an error in a change of 21% (23% among films), against a bar of 11% and 64% for predicting no change", "least_change_taken_as_resolved": "26%"}, "refractive index": {"bar": "missed, with an error in a change of 4.1% among films, against a bar of 3.5% and 19% for predicting no change", "least_change_taken_as_resolved": "7%"}, "dielectric constant κ": {"bar": "missed, with an error in a change of 37% (45% among films), against a bar of 15% and 90% for predicting no change", "least_change_taken_as_resolved": "57%"}, "Tauc gap": {"bar": "missed, with an error in a change of 23%, against a bar of 9% and 39% for predicting no change", "least_change_taken_as_resolved": "26%"}, "mean bond length": {"bar": "missed, with an error in a change of 2.7% among films, against a bar of 2% and 22% for predicting no change", "least_change_taken_as_resolved": "4%"}, "mean coordination number": {"bar": "missed, with an error in a change of 13% (15% among films), against a bar of 10% and 69% for predicting no change", "least_change_taken_as_resolved": "17%"}}}, "atoms_in_the_cell": {"O": 68, "Si": 2, "Ta": 21, "Ti": 2, "Y": 5}, "density_g_per_cm3": 6.89, "youngs_modulus_gpa": 92.574, "mean_coordination": 5.667, "mean_bond_length_angstrom": 2.021, "formation_energy_ev_per_atom": -3.182, "static_dielectric_constant": 18.754, "refractive_index": 2.075, "tauc_gap_ev": 4.733, "bulk_modulus_gpa": 82.246, "shear_modulus_gpa": 35.269, "electronic_dielectric_constant": 4.14, "hse06_gap_between_levels_at_gamma_ev": 4.691, "failures": [], "structure_from_the_learned_potential": {"cubic_cell_side_angstrom": 11.006, "positions_angstrom": {"O": [[10.573, 1.818, 1.634], [10.567, 8.281, 0.92], [2.23, 9.675, 0.171], [1.876, 7.138, 10.466], [7.026, 8.033, 2.462], [0.518, 10.362, 8.598], [10.484, 2.916, 9.936], [9.18, 1.382, 7.919], [7.537, 8.711, 10.116], [1.74, 3.762, 1.566], [4.947, 8.815, 9.994], [8.016, 4.268, 5.907], [10.172, 2.778, 5.771], [3.7, 2.32, 0.652], [4.025, 3.673, 3.487], [3.466, 10.092, 5.468], [10.479, 5.5, 5.526], [6.012, 3.468, 0.506], [4.944, 8.628, 6.979], [2.376, 0.647, 1.998], [7.571, 1.453, 5.495], [4.0, 1.187, 3.766], [10.035, 8.004, 8.58], [6.38, 2.767, 7.248], [2.025, 5.186, 4.381], [8.286, 3.978, 8.519], [8.311, 6.448, 6.991], [4.713, 10.781, 0.749], [3.922, 4.935, 0.29], [1.506, 2.562, 3.945], [7.583, 10.297, 1.071], [6.138, 0.159, 7.255], [3.567, 6.098, 8.209], [4.008, 1.67, 6.757], [6.465, 9.751, 4.921], [10.876, 5.212, 8.489], [1.27, 6.847, 7.158], [9.916, 10.508, 2.688], [1.339, 1.162, 10.42], [2.641, 8.835, 8.272], [6.341, 0.677, 9.745], [0.634, 9.119, 6.167], [5.745, 6.952, 4.953], [3.283, 7.325, 4.978], [9.701, 0.278, 10.584], [1.669, 4.01, 6.599], [9.009, 3.937, 0.679], [4.854, 6.003, 2.84], [1.631, 9.148, 2.856], [1.265, 0.019, 4.616], [4.774, 3.2, 9.291], [2.04, 4.368, 9.673], [6.701, 3.926, 3.451], [4.849, 4.602, 5.786], [10.396, 8.187, 4.072], [7.542, 5.672, 1.638], [7.92, 1.87, 1.903], [1.892, 6.6, 1.925], [9.297, 10.502, 5.502], [7.86, 9.197, 7.392], [4.277, 9.259, 3.277], [8.308, 6.294, 4.312], [6.207, 6.903, 8.523], [8.64, 6.308, 10.029], [3.668, 0.528, 9.153], [10.501, 4.198, 3.248], [0.956, 1.694, 7.721], [0.085, 5.174, 0.276]], "Si": [[4.53, 3.503, 10.848], [8.852, 5.648, 5.673]], "Ta": [[5.234, 1.515, 8.206], [2.909, 0.419, 10.969], [8.071, 7.766, 8.512], [0.684, 8.606, 7.949], [3.936, 5.57, 4.423], [4.322, 7.851, 8.513], [4.871, 8.711, 5.038], [0.488, 3.786, 5.014], [6.733, 6.444, 3.24], [1.765, 5.188, 8.013], [10.623, 9.979, 4.381], [2.882, 2.475, 2.642], [2.058, 5.454, 0.311], [2.893, 10.527, 3.621], [10.767, 3.63, 1.522], [9.11, 0.48, 1.306], [1.357, 8.278, 1.133], [6.158, 10.187, 10.777], [9.569, 4.629, 9.681], [10.799, 1.237, 9.078], [7.342, 3.681, 1.738]], "Ti": [[8.457, 2.514, 6.703], [7.49, 10.575, 6.146]], "Y": [[2.373, 0.188, 7.171], [8.478, 7.662, 0.811], [5.454, 2.53, 5.043], [6.421, 4.978, 7.455], [1.059, 7.129, 4.898]]}}, "structure_relaxed_by_dft": {"cubic_cell_side_angstrom": 10.974, "positions_angstrom": {"O": [[10.575, 1.801, 1.618], [10.534, 8.287, 0.909], [2.235, 9.663, 0.129], [1.825, 7.138, 10.362], [6.953, 8.013, 2.459], [0.506, 10.326, 8.607], [10.424, 2.894, 9.937], [9.122, 1.366, 7.899], [7.52, 8.704, 10.111], [1.753, 3.796, 1.541], [4.934, 8.8, 9.998], [7.963, 4.25, 5.905], [10.114, 2.748, 5.722], [3.682, 2.354, 0.606], [4.026, 3.67, 3.466], [3.515, 10.065, 5.45], [10.424, 5.466, 5.522], [5.998, 3.458, 0.528], [4.956, 8.558, 6.973], [2.374, 0.658, 1.979], [7.54, 1.427, 5.451], [4.011, 1.189, 3.718], [10.015, 7.976, 8.588], [6.371, 2.729, 7.2], [1.996, 5.175, 4.359], [8.218, 3.969, 8.515], [8.278, 6.434, 7.0], [4.697, 10.794, 0.767], [3.942, 4.983, 0.224], [1.501, 2.567, 3.888], [7.556, 10.282, 1.109], [6.076, 0.136, 7.187], [3.567, 6.05, 8.179], [3.977, 1.673, 6.716], [6.494, 9.651, 4.895], [10.842, 5.141, 8.437], [1.268, 6.804, 7.169], [9.899, 10.492, 2.726], [1.322, 1.187, 10.387], [2.675, 8.82, 8.245], [6.319, 0.666, 9.695], [0.66, 9.094, 6.193], [5.712, 6.865, 4.96], [3.266, 7.307, 4.975], [9.668, 0.245, 10.565], [1.658, 3.948, 6.55], [8.982, 3.939, 0.662], [4.81, 6.002, 2.818], [1.611, 9.173, 2.837], [1.31, 0.034, 4.652], [4.827, 3.242, 9.229], [2.053, 4.31, 9.638], [6.69, 3.986, 3.459], [4.799, 4.562, 5.794], [10.39, 8.164, 4.075], [7.537, 5.671, 1.621], [7.915, 1.881, 1.931], [1.936, 6.619, 1.878], [9.295, 10.48, 5.525], [7.831, 9.176, 7.398], [4.274, 9.202, 3.259], [8.269, 6.311, 4.319], [6.196, 6.873, 8.558], [8.621, 6.303, 10.023], [3.644, 0.566, 9.115], [10.444, 4.188, 3.21], [0.92, 1.684, 7.696], [0.096, 5.175, 0.241]], "Si": [[4.539, 3.532, 10.788], [8.796, 5.633, 5.675]], "Ta": [[5.212, 1.496, 8.167], [2.901, 0.452, 10.929], [8.065, 7.733, 8.514], [0.725, 8.561, 7.987], [3.918, 5.541, 4.416], [4.335, 7.795, 8.518], [4.871, 8.655, 5.035], [0.458, 3.772, 4.972], [6.695, 6.404, 3.234], [1.761, 5.118, 7.976], [10.632, 9.954, 4.41], [2.882, 2.481, 2.599], [2.063, 5.465, 0.275], [2.921, 10.495, 3.604], [10.75, 3.619, 1.481], [9.102, 0.481, 1.331], [1.357, 8.291, 1.113], [6.139, 10.164, 10.771], [9.524, 4.614, 9.654], [10.733, 1.214, 9.057], [7.338, 3.689, 1.749]], "Ti": [[8.406, 2.492, 6.662], [7.473, 10.519, 6.128]], "Y": [[2.336, 0.189, 7.097], [8.444, 7.673, 0.846], [5.438, 2.512, 5.022], [6.333, 4.927, 7.497], [1.048, 7.1, 4.939]]}}, "run_times": ["melt and quench on the learned potential PET-MAD-S 1.6 (with VASP's single points, to correct its pressure), 6 runs (98 to 101 atoms): 6,809 to 7,382 s each on 4 vCPUs (AMD EPYC).", "r²SCAN+rVV10 relaxation in VASP, 6 runs (98 to 101 atoms): 504 to 2,562 s each on 16 vCPUs (AMD EPYC, Intel Xeon).", "r²SCAN response to a field in VASP, 4 runs (98 atoms): 1,586 to 3,509 s each on 16 vCPUs (AMD EPYC, Intel Xeon).", "r²SCAN+rVV10 force constants in VASP, 4 runs (98 atoms): 645 to 1,247 s each on 16 vCPUs (AMD EPYC).", "r²SCAN+rVV10 elastic constants in VASP, 6 runs (98 to 101 atoms): 1,203 to 1,482 s each on 16 vCPUs (AMD EPYC).", "HSE06 levels in VASP, 4 runs (98 atoms): 343 to 770 s each on 16 vCPUs (AMD EPYC).", "r²SCAN optical spectrum in VASP, 4 runs (98 atoms): 670 to 1,085 s each on 16 vCPUs (AMD EPYC, Intel Xeon)."]}